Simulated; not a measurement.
{"formula": "Li5Zr3S8", "space_group": "R-3m", "property": "relaxed structure and formation energy", "method": {"name": "r²SCAN", "program": "dft", "known_error": "On compounds other than oxides and halides in our tests, it missed measured formation enthalpies by 0.06 eV per atom and volumes by 1.6% on average. Its competing phases and elements may have used any of our builds. Put on one zero, their energies agreed within 0.13 meV per atom in nine of ten, but about one magnetic run in fifty ended in another state."}, "notes": ["A learned potential took the relaxation's first steps, and DFT finished it. No distortion of lower symmetry was looked for, except any that an order of spins or orbitals brings, so the crystal may be unstable against one.", "The hull is built from a list of measured and predicted phases of these elements, in the same method. Most of those were relaxed by a learned potential and then loosely by DFT, which in a few left the potential's cell as it was.", "In our tests the cohesive energies of 22 transition metals missed by 0.4 eV per atom on average, and a compound carries its elements' errors in proportion.", "The states at the Fermi level are averaged over about 0.1 eV.", "A label such as Li1 counts that element's sites, in the structure's order.", "The formation energy is relative to bcc Li, ω-Zr (lower in r²SCAN than its usual form) and orthorhombic S₈.", "Our list of phases has no other structure of this formula, so none was compared."], "structure": {"cell": {"a": 7.348, "c": 18.253}, "sites": [["Li", "3a", 0, 0, 0], ["Li", "3b", 0, 0, 0.5], ["Li", "9d", 0.5, 0, 0.5], ["Zr", "9e", 0.5, 0, 0], ["S", "6c", 0, 0, 0.2504], ["S", "18h", 0.164, 0.836, 0.5861]], "relaxed_in": "r²SCAN", "before_relaxation": {"source": "a calculated one from the Alexandria database", "space_group": "R-3m", "cell": {"a": 7.356, "c": 18.346}, "sites": [["Li", "3a", 0, 0, 0], ["Li", "3b", 0, 0, 0.5], ["Li", "9d", 0.5, 0, 0.5], ["Zr", "9e", 0.5, 0, 0], ["S", "6c", 0, 0, 0.25], ["S", "18h", 0.1645, 0.8355, 0.5858]]}}, "values": {"formation_energy_eV_per_atom": -1.726, "energy_above_hull_meV_per_atom": 15, "cohesive_energy_eV_per_atom": 4.76, "band_gap_eV": 0.0, "states_at_fermi_level_per_eV_per_atom": 0.28, "unenhanced_sommerfeld_coefficient_mJ_per_K2_per_mol_of_atoms": 0.65, "density_g_per_cm3": 3.3, "volume_Å3_per_atom": 17.78, "magnetic_order": "none", "dimensions_of_bonding": 3, "is_polar": false, "nearest_neighbours_Å": {"Zr–S": 2.57, "Li–S": 2.61}, "neighbours": {"Li1": "6 S at 2.61 Å [LiS₆ octahedron]", "Li2": "6 S at 2.61 Å [LiS₆ octahedron]", "Li3": "6 S (2 at 2.61 and 4 at 2.65 Å) [LiS₆ octahedron]", "Zr": "6 S (4 at 2.57 and 2 at 2.61 Å) [ZrS₆ octahedron]", "S1": "3 Zr at 2.61 Å and 3 Li at 2.61 Å", "S2": "2 Zr at 2.57 Å and 4 Li (2 at 2.61 and 2 at 2.65 Å)"}, "shortest_distances_of_other_pairs_Å": {"Li–Li": 3.67, "Li–Zr": 3.67, "Zr–Zr": 3.67}, "lowest_mixture_of_other_formulas": [{"formula": "Li2ZrS3", "space_group": "C2/m", "share_of_atoms": 0.75, "formation_energy_eV_per_atom": -1.732, "structure_is_by_analogy": true}, {"formula": "LiZrS2", "space_group": "P6_3/mmc", "share_of_atoms": 0.25, "formation_energy_eV_per_atom": -1.772, "structure_is_from": "Alexandria"}], "energy_above_that_mixture_meV_per_atom": 15}, "notes_on_the_results": {"notes": ["Through their 6 S, Li1 and Li2 each share edges with 6 Li and 6 Zr, and corners with 6 Li (Li–S–Li 177°). Through its 6 S, Li3 shares edges with 8 Li and 4 Zr, and corners with 6 Zr. Through its 6 S, Zr shares edges with 8 Li and 4 Zr, and corners with 6 Li.", "The relaxed crystal is itself among the listed phases, one from Alexandria.", "No lower state came from starting with parallel spins."]}, "run_times": {"relaxation_and_ground_state": ["The learned potential PET-MAD, first guess at the structure, which DFT may not use (16 atoms): 10 s on 4 vCPUs (Intel Xeon).", "r²SCAN single point, 5 runs (16 atoms): from 7 s (5×5×5 k-mesh, light settings) to 17 s (5×5×5 k-mesh, spin-polarised, light settings) on 4 vCPUs, summing to 61 s.", "r²SCAN relaxation (16 atoms, 5×5×5 k-mesh, 4 steps): 15 s on 4 vCPUs (Intel Xeon 6975P-C).", "r²SCAN single point with band energies (16 atoms, 196 k-points, bands at 101 k-points): 31 s on 4 vCPUs (Intel Xeon Platinum 8259CL).", "Together these used 7.8 vCPU-minutes."]}}